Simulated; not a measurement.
{"what": "Decomposition of Al(hfac)I2 in the gas", "formula": "AlC5HO2F6I2", "abbreviations": {"hfac": "hexafluoroacetylacetonate, C5HO2F6"}, "about": "The first step by which one uncharged molecule falls into two, in the gas, which competes with atomic layer deposition. Routes of several steps, chains of radicals, reactions between molecules and those on surfaces weren't searched, and any of them can be far faster. The molecule is a precursor, a co-reactant or a possible by-product of a cycle that deposits a conductor, and may never have been made. Formulas show which atoms are joined, and no multiple bonds.", "method": {"program": "The DFT code, in Gaussian basis sets, with all electrons and scalar relativity (X2C), but for the values that are marked as in plane waves.", "search": "The learned potential OrbMol-v2 searched each species' shapes, conformers and spins. It also ranked the breaking of every bond outside a ring, and the usual eliminations, in which an atom or group moves through a ring of up to six to another that then leaves. It sought the saddles of up to six with low products. DFT followed the loss of each ligand from a metal, and what the potential found likeliest of the rest. Retro-ene steps, those that break two bonds of a ring, and most within one alkyl group weren't searched.", "structures": "The lowest few forms of each low spin, and the saddles, were relaxed in PBE0-D3(BJ), which also gave the harmonic vibrations. That used x2c-TZVPPall on C and H, and the energies' basis on other atoms.", "energies": "Single points on those structures, each with a search for lower electronic states, in x2c-TZVPPall (quadruple zeta from K on) with added diffuse functions, and with no counterpoise correction. Open shells are unrestricted, and so is a singlet where that lowers it. Each species has the spin that is lowest in ωB97M-V, which is the main method, and a saddle has the molecule's. ωB97M(2) is a double hybrid, which can fail badly for a partly filled d shell.", "CCSD(T)": "On restricted Hartree–Fock orbitals, in x2c-TZVPPall, plus MP2's change on going to x2c-QZVPPall with added diffuse functions. Hf to Hg instead have cc-pwCVTZ-PP and cc-pwCVQZ-PP, with core potentials. The valence is correlated, with any shells just under it. It isn't extrapolated to a complete basis.", "plane_waves": "Four functionals that are used on metals' surfaces are shown for comparison, and enter no rate. They are PAW single points on the same structures and spins, with 10 Å or more between periodic images, and cutoffs centred on 510 or 570 eV. RPBE has no dispersion, and optB88-vdW is close kin to rev-vdW-DF2, so their agreement shows little.", "thermal_terms": "An ideal gas of rigid rotors with unscaled harmonic vibrations, in one conformer. The entropy of modes under about 100 cm⁻¹ is damped by Grimme's formula. All the methods share these terms, and the spin–orbit shift.", "charges_and_bond_orders": "Intrinsic charges come from the DFT code's own form of intrinsic atomic orbitals, and bond orders are Wiberg–Mayer indices in similar orbitals.", "rates": "A channel with a saddle has transition-state theory's rate, with no tunnelling. One without is a rough ceiling, as no path was calculated: the equilibrium constant, times the rate at which its products would rejoin at every collision of hard spheres 5 Å across. That ceiling and kT/h cap every channel. A barrier to rejoining, a change of spin or the need to line up can make the real rate lower by powers of ten. Each is then slowed to 100 Pa of N2 by Lindemann and Hinshelwood's formula, with strong collisions and harmonic states. They're forward rates alone, and an error of 10 kJ/mol changes one 8-fold at 300 °C. The shared entropies' error can be tenfold too, and isn't in the spread."}, "check_against_measurements": "On 36 measured main-group bond enthalpies (nearly all to H, halogens or alkyls, and none of them to Ga or In), ωB97M-V is off by a mean of 10 kJ/mol (3.1%), and passes the marks that were set beforehand. Those had too few cases like this molecule's fastest channel to check it. Against 5 measured rates of silanes' and aluminium alkyls' eliminations at high pressure, the rates were off by a mean factor of 18.1 in ωB97M-V, 19.8 in PBE0-D3(BJ) and 86.0 in r²SCAN-D4. As free-energy barriers, in ωB97M-V, 8 differences between them of over 0.2 eV (0.68 on average) were 29% off, and 100% had the right sign. So ωB97M-V missed our pass mark (tenfold, with differences under 50% off and 85% right in sign). No transition metal's rate was checked, nor the slowing at low pressure.", "searched": {"starts_of_the_molecule": 28, "channels_ranked_by_the_learned_potential": 12, "saddles_sought": 0, "saddles_that_it_found": 0}, "channels": [{"reaction": "Al(hfac)I2 → Al(hfac)I + I", "how": "a ligand leaves the metal", "products_less_the_molecule": {"enthalpy_at_298_K_kJ_per_mol": {"ωB97M-V": 268.7, "PBE0-D3(BJ)": 277.1, "r²SCAN-D4": 274.3, "ωB97M(2)": 285.2, "CCSD(T)": 274.5}, "agreement": "They agree on its sign, and span 17 kJ/mol, or 6% of ωB97M-V's.", "the_same_in_plane_waves": {"rev-vdW-DF2": 273.3, "r²SCAN+rVV10": 275.4, "optB88-vdW": 271.7, "RPBE": 252.8}, "spin–orbit_shift_within_those_kJ_per_mol (self-consistent two-component PBE0's)": -32.2, "PBE0-D3(BJ)_entropy_at_298_K_and_1_bar_J_per_mol_K": 133}, "ceiling_on_the_forward_rate_at_300_°C": {"log10_per_s_in_100_Pa_of_N2": {"ωB97M-V": -7.8, "PBE0-D3(BJ)": -8.5, "r²SCAN-D4": -8.3, "ωB97M(2)": -9.3, "CCSD(T)": -8.3}, "in_ωB97M-V": {"at_high_pressure": {"log10_per_s": -7.8, "Arrhenius_energy_kJ_per_mol": 270, "log10_of_the_prefactor_per_s": 16.9}, "log10_of_the_share_of_10_Pa_of_this_reactant_that_this_step_alone_would_split_at_equilibrium": -6.7}}}, {"reaction": "Al(hfac)I2 → AlI2 + hfac", "how": "a ligand leaves the metal", "products_less_the_molecule": {"enthalpy_at_298_K_kJ_per_mol": {"ωB97M-V": 552.6, "PBE0-D3(BJ)": 532.5, "r²SCAN-D4": 535.3, "ωB97M(2)": 552.5, "CCSD(T)": 552.1}, "agreement": "They agree on its sign, and span 20 kJ/mol, or 4% of ωB97M-V's.", "the_same_in_plane_waves": {"rev-vdW-DF2": 521.0, "r²SCAN+rVV10": 540.0, "optB88-vdW": 523.1, "RPBE": 463.1}, "spin–orbit_shift_within_those_kJ_per_mol (self-consistent two-component PBE0's)": -1.7, "PBE0-D3(BJ)_entropy_at_298_K_and_1_bar_J_per_mol_K": 227}, "ceiling_on_the_forward_rate_at_300_°C": {"log10_per_s_in_100_Pa_of_N2": {"ωB97M-V": -28.7, "PBE0-D3(BJ)": -26.9, "r²SCAN-D4": -27.1, "ωB97M(2)": -28.7, "CCSD(T)": -28.7}, "in_ωB97M-V": {"at_high_pressure": {"log10_per_s": -28.7, "Arrhenius_energy_kJ_per_mol": 554, "log10_of_the_prefactor_per_s": 21.8}, "log10_of_the_share_of_10_Pa_of_this_reactant_that_this_step_alone_would_split_at_equilibrium": -17.1}}}], "these_channels_together": {"conditions": "10 Pa of the vapour in 100 Pa of N2. In ωB97M-V at 300 °C the fastest is Al(hfac)I2 → Al(hfac)I + I, which has only a ceiling. It's for single molecules, with no oligomer counted.", "fastest_of_them_at_300_°C": "the same in every method", "log10_of_the_ceiling_on_the_forward_rate_per_s": {"100 °C": {"ωB97M-V": -20.9, "PBE0-D3(BJ)": -22.1, "r²SCAN-D4": -21.7, "ωB97M(2)": -23.2, "CCSD(T)": -21.7}, "200 °C": {"ωB97M-V": -12.9, "PBE0-D3(BJ)": -13.9, "r²SCAN-D4": -13.6, "ωB97M(2)": -14.8, "CCSD(T)": -13.6}, "300 °C": {"ωB97M-V": -7.8, "PBE0-D3(BJ)": -8.5, "r²SCAN-D4": -8.3, "ωB97M(2)": -9.3, "CCSD(T)": -8.3}, "400 °C": {"ωB97M-V": -4.1, "PBE0-D3(BJ)": -4.7, "r²SCAN-D4": -4.5, "ωB97M(2)": -5.4, "CCSD(T)": -4.5}}, "spread_across_methods_in_powers_of_ten": {"100 °C": 2.3, "200 °C": 1.8, "300 °C": 1.5, "400 °C": 1.3}, "°C_at_which_the_ceiling_on_the_forward_rate_reaches_0.01_per_s": {"ωB97M-V": 475, "PBE0-D3(BJ)": 500, "r²SCAN-D4": 490, "ωB97M(2)": 520, "CCSD(T)": 490}, "°C_at_which_Al(hfac)I2 → Al(hfac)I + I_alone_would_split_1%_of_10_Pa_of_its_reactant_at_equilibrium": {"ωB97M-V": 645, "PBE0-D3(BJ)": 670, "r²SCAN-D4": 660, "ωB97M(2)": 700, "CCSD(T)": 660}}, "species": [{"species": "Al(hfac)I2", "spin_in_ωB97M-V": "singlet", "in_PBE0-D3(BJ)": {"ligands": [{"ligand": "I", "count": 2, "distances_Å": {"Al–I": [2.465]}, "summed_bond_order": 1.04, "intrinsic_charge_e": -0.22}, {"ligand": "hfac", "count": 1, "distances_Å": {"Al–O": [1.83, 1.83]}, "summed_bond_order": 0.92, "intrinsic_charge_e": -0.4}], "centre's_charge_e": {"intrinsic": 0.84, "Bader": 2.38}, "dipole_moment_D": 3.44, "highest_filled_level_eV": -7.57, "orbital_gap_eV": 3.57, "zero_point_energy_kJ_per_mol": 185.4, "entropy_at_298_K_J_per_mol_K": 561, "atoms_Å": "Al 0.000 0.000 0.000; I -1.227 -1.209 1.764; I -1.141 0.813 -2.028; O 1.484 -0.960 -0.473; C 2.687 -0.641 -0.260; C 3.134 0.510 0.373; H 4.189 0.680 0.502; C 2.217 1.443 0.838; O 0.960 1.365 0.751; C 2.706 2.719 1.535; F 4.034 2.761 1.610; F 2.289 3.785 0.860; F 2.213 2.775 2.767; C 3.697 -1.672 -0.783; F 4.950 -1.308 -0.523; F 3.561 -1.802 -2.098; F 3.473 -2.849 -0.212"}}, {"species": "Al(hfac)I", "spin_in_ωB97M-V": "doublet", "in_PBE0-D3(BJ)": {"ligands": [{"ligand": "I", "count": 1, "distances_Å": {"Al–I": [2.409]}, "summed_bond_order": 1.24, "intrinsic_charge_e": -0.11}, {"ligand": "hfac", "count": 1, "distances_Å": {"Al–O": [1.707, 1.707]}, "summed_bond_order": 1.36, "intrinsic_charge_e": -1.11}], "centre's_charge_e": {"intrinsic": 1.22, "Bader": 2.42}, "atoms_Å": "Al 0.000 0.000 0.000; I 1.232 -1.736 -1.128; O -0.561 -0.035 1.612; C -1.237 1.021 2.109; C -1.526 2.169 1.398; H -2.074 2.950 1.902; C -1.159 2.382 0.084; O -0.473 1.498 -0.670; C -1.489 3.638 -0.659; F -2.169 4.498 0.103; F -2.231 3.384 -1.747; F -0.381 4.261 -1.086; C -1.651 0.821 3.533; F -2.440 -0.255 3.669; F -0.590 0.623 4.329; F -2.320 1.876 4.005"}}, {"species": "I", "spin_in_ωB97M-V": "doublet"}, {"species": "AlI2", "spin_in_ωB97M-V": "doublet", "in_PBE0-D3(BJ)": {"ligands": [{"ligand": "I", "count": 2, "distances_Å": {"Al–I": [2.493]}, "summed_bond_order": 1.17, "intrinsic_charge_e": -0.17}], "centre's_charge_e": {"intrinsic": 0.34, "Bader": 1.42}, "atoms_Å": "Al 0.000 0.000 0.000; I 1.438 1.149 1.682; I 0.292 -2.440 -0.414"}}, {"species": "hfac", "spin_in_ωB97M-V": "doublet", "in_PBE0-D3(BJ)": {"bond_lengths_Å": {"C–O": [1.21], "C–C": [1.45, 1.55], "C–H": [1.08], "C–F": [1.32, 1.33, 1.34]}, "atoms_Å": "O 0.000 0.000 0.000; C 0.477 -0.516 -0.986; C -0.218 -1.626 -1.615; H -1.144 -1.882 -1.111; C 0.162 -2.397 -2.779; O 1.160 -2.242 -3.441; C -0.850 -3.508 -3.155; F -0.460 -4.177 -4.219; F -0.988 -4.362 -2.133; F -2.050 -2.968 -3.398; C 1.816 0.031 -1.541; F 2.754 -0.915 -1.517; F 2.228 1.045 -0.800; F 1.662 0.462 -2.792"}}], "relaxed_again_in_plane_waves": {"method": "From the same search, relaxed in rev-vdW-DF2 with the spin held, and with vibrations by finite differences. Its entropy is harmonic, at 1 bar, with softer modes raised to 50 cm⁻¹.", "species": [{"species": "Al(hfac)I2", "in_rev-vdW-DF2": {"spin": "singlet", "entropy_at_298_K_J_per_mol_K": 585, "wavenumbers_cm⁻¹_(imaginary_as_negative)": "13 16 20 26 53 67 90 105 135 159 176 211 245 265 278 304 350 379 389 430 490 507 517 527 595 623 653 712 722 752 796 828 940 1090 1109 1112 1119 1137 1154 1211 1314 1435 1540 1582 3169"}}]}, "run_times": ["search over shapes, conformers and spins, with the learned potential OrbMol-v2, 4 runs (3 to 17 atoms): 14 to 109 s each on 4 vCPUs (AMD EPYC, Intel Xeon).", "rev-vdW-DF2 relaxations and vibrations in plane waves, in the DFT code (17 atoms): 855 s on 16 vCPUs (AMD EPYC).", "single points in four functionals in plane waves, in the DFT code, 3 runs (16 to 17 atoms): 72 to 215 s each on 16 vCPUs (AMD EPYC).", "PBE0-D3(BJ) relaxations and vibrations, in the DFT code (17 atoms): 294 s on 16 vCPUs (AMD EPYC).", "single points in four functionals, with PBE0's charges and bond orders, in the DFT code (17 atoms): 101 s on 16 vCPUs (AMD EPYC).", "survey of the ways to fall apart, with the learned potential OrbMol-v2 (17 atoms): 124 s on 4 vCPUs (AMD EPYC).", "PBE0 single points without and with spin–orbit coupling, in the DFT code, 3 runs (14 to 17 atoms): 28 to 279 s each on 8 vCPUs (AMD EPYC).", "CCSD(T) in a triple-zeta basis, and MP2 in a quadruple-zeta one, in the DFT code, 3 runs (14 to 17 atoms): 43 to 88 s each on one H200.", "PBE0-D3(BJ) relaxations and vibrations, in the DFT code, 2 runs (14 to 16 atoms): 176 to 1,824 s each on 8 vCPUs (AMD EPYC).", "single points in four functionals, with PBE0's charges and bond orders, in the DFT code, 2 runs (14 to 16 atoms): 72 to 179 s each on 8 vCPUs (AMD EPYC).", "single points in four functionals in plane waves, in the DFT code, in which at least one calculation stopped for want of memory (16 atoms): 146 s on 8 vCPUs (AMD EPYC).", "PBE0-D3(BJ) relaxations and vibrations, in the DFT code, 2 runs (1 to 3 atoms): 8 to 340 s each on 4 vCPUs (AMD EPYC).", "single points in four functionals, with PBE0's charges and bond orders, in the DFT code, 2 runs (1 to 3 atoms): 8 to 62 s each on 4 vCPUs (AMD EPYC).", "PBE0 single points without and with spin–orbit coupling, in the DFT code, 2 runs (1 to 3 atoms): 5 to 26 s each on 4 vCPUs (AMD EPYC).", "CCSD(T) in a triple-zeta basis, and MP2 in a quadruple-zeta one, in the DFT code (1 atoms): 5 s on 4 vCPUs (AMD EPYC).", "single points in four functionals in plane waves, in the DFT code, 3 runs (1 to 14 atoms): 67 to 297 s each on 8 vCPUs (AMD EPYC).", "CCSD(T) in a triple-zeta basis, and MP2 in a quadruple-zeta one, in the DFT code (3 atoms): 17 s on 8 vCPUs (AMD EPYC)."]}